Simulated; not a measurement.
{"formula": "KAgZrSeS2", "space_group": "P2_1/m", "property": "lattice thermal conductivity", "of": {"temperature_K": 600}, "method": {"name": "the phonons' Boltzmann equation with three-phonon, four-phonon and isotope scattering, and wave-like tunnelling between branches, on forces from r²SCAN", "program": "The DFT code, phono3py 4.13 and FourPhonon 1.3, with our own scripts for the force constants", "known_error": "In our tests near 300 K, some in PBEsol, crystals that were too anharmonic for this method or had imaginary modes came out at 0.3 to 4 times the measured value."}, "notes": ["Se and S are ordered here on sites with like surroundings, over which a real sample may mix them at random. The conductivity is the ordered model's. Scattering by disorder is left out, so the disordered alloy's may be several times lower, above all where it mixes unlike masses.", "Wavevectors q are in the reciprocal axes of the conventional cell.", "The remaining notes are on the crystal's structure and ground state.", "r²SCAN puts Cu's and Ag's filled d levels too high, so such a compound's gap is typically 0.6 to 1.1 eV too narrow, and can close."], "caution": "Some of these results are doubtful; see the notes after them.", "values": {"conductivity_W_per_m_K": null}, "structure": {"cell": {"a": 8.313, "b": 3.88, "c": 9.579, "beta": 108.85}, "sites": [["K", "2e", 0.2264, 0.25, 0.2522], ["Ag", "2e", 0.0742, 0.25, 0.6056], ["Zr", "2e", 0.6814, 0.25, 0.1544], ["Se", "2e", 0.7272, 0.25, 0.4424], ["S", "2e", 0.1224, 0.25, 0.8756], ["S", "2e", 0.5398, 0.25, 0.8666]], "relaxed_in": "r²SCAN", "starting_structure": "a calculated one from the Open Quantum Materials Database"}, "ground_state": {"method": "r²SCAN", "program": "dft", "energy_above_hull_meV_per_atom": 0, "magnetic_order": "none"}, "notes_on_the_results": {"notes": ["The conductivity isn't settled, since at 600 K the calculated widths of its phonons are on average 11.4% of their frequencies, and we trust this perturbation theory only up to 8%. The fitted force constants give no imaginary phonon.", "The solution itself came to 0.62 W/(m K), as a mean over directions. That and the figures below may be far off, and count as no values. In our tests, crystals that were too anharmonic mostly came out at 0.4 to 0.9 times their measured conductivities, but CuI at 4 times. The force constants were fitted to the forces in 118 randomly displaced supercells, with Born charges found by perturbation theory with r²SCAN.", "By direction, the solution came to 0.39 W/(m K) along a, 0.88 along b and 0.48 along c, and its principal values are 0.31, 0.67 and 0.88. The lowest lies 28° from a.", "The heat capacity is 1.67 MJ/(m³ K). In displacements as large as classical thermal motion's, the cubic forces are 29% of the harmonic ones. The strongest bonds set that figure, which says little of a loosely held atom. Over all the modes, most of which carry little heat, the phonons' widths are on average 11.4% of their frequencies. Four-phonon collisions make 23% of the scattering of those that carry the heat.", "Half of the heat is carried by phonons below 31 cm⁻¹, and nine tenths below 157, in a spectrum that reaches 326. Half is carried by free paths of over 8.8 nm, in modes that hold 0.50% of the heat capacity. Half is carried by phonons that are faster than 2.0 km/s, and half by those that live longer than 4.4 ps. These medians follow whichever modes still carry the heat, so more scattering can raise them. Those figures are of the mean over directions. In the worst one, half of the heat is carried by modes that hold 0.12% of the heat capacity, and the carriers' velocities have a median component that way of 1.3 km/s, and their lifetimes a median of 7.6 ps. In the best, those are 1.1%, 1.6 km/s and 2.3 ps.", "By frequency, in steps of 25 cm⁻¹ from zero, the shares of the heat are 37, 34, 4, 7, 5, 2, 2, 2, 1 and 1%, with 4% above 250. By branch, counted from the lowest at each wavevector, the first 6 carry 22, 21, 26, 3, 2 and 1%, and the other 30 together 26%.", "These are the 8 modes with the largest shares of the heat on this mesh of 735 wavevectors, each with its number of equivalent wavevectors, its frequency, speed and lifetime, and their joint share: branch 3 at q = (1/7, 0, 0), ×2, 20 cm⁻¹, 4.1 km/s, 20 ps, 6.2%; branch 3 at q = (0, 0, 1/7), ×2, 22 cm⁻¹, 4.3 km/s, 9.9 ps, 2.9%; branch 3 at q = (0, 1/15, 1/7), ×4, 33 cm⁻¹, 4.0 km/s, 5.8 ps, 2.7%; branch 3 at q = (0, 1/15, 0), ×2, 25 cm⁻¹, 3.9 km/s, 9.1 ps, 2.6%; branch 2 at q = (0, 1/15, 0), ×2, 16 cm⁻¹, 2.7 km/s, 17 ps, 2.3%; branch 2 at q = (1/7, 1/15, 0), ×4, 20 cm⁻¹, 2.2 km/s, 12 ps, 1.9%; branch 1 at q = (1/7, 0, 0), ×2, 13 cm⁻¹, 2.4 km/s, 18 ps, 1.8%; branch 3 at q = (1/7, 1/15, 0), ×4, 33 cm⁻¹, 3.6 km/s, 4.4 ps, 1.8%. The modes nearest Γ also stand for the longer waves that the mesh misses, so their shares, and those of the lowest frequencies, depend on the mesh. The four-phonon rates are sampled at random, so the lifetime and share of a mode that is scattered mostly that way can be far off.", "It would be 22% higher without four-phonon scattering, the same with one isotope of each element, and the same by relaxation times, which treat every collision as resisting the flow. Tunnelling between modes gives 35% of it, or 0.22 W/(m K), which is left out of the shares of the heat above. Our own correction for the longest sound waves, which phono3py's mesh samples poorly, gives 10% of the conductivity. In grains of 100 nm, whose walls scatter every phonon, it is 0.56 W/(m K), or 90% as much. That includes 0.22 W/(m K) of tunnelling, which was calculated again with the walls' scattering added to the modes' widths. Of the heat in those grains, tunnelling aside, half is carried below 33 cm⁻¹ and nine tenths below 176, and the lowest three branches carry 64%. With tunnelling, the conductivity within such a grain is 0.35 W/(m K) along a, 0.82 along b and 0.42 along c. Tunnelling isn't calculated again for the mean values without four-phonon scattering and with one isotope of each element, but is held at 0.22 W/(m K).", "By the fitted force constants, the lowest optical mode at Γ is 48 cm⁻¹, with 42% of its kinetic energy on Ag, 20% on K, 17% on Zr and 14% on Se; and the lowest mode of the waves that double the cell, at q = (1/2, 0, 1/2), is 18 cm⁻¹, with 32% of its kinetic energy on Ag, 25% on Se, 25% on Zr and 14% on S. Under 40 cm⁻¹ the fit can be off by tens of cm⁻¹, and can hide a weak instability. A mode can be low because its atoms are heavy, so these shares needn't show which atom is held most loosely.", "At 600 K its phonons are strongly damped. Heat then also shifts their frequencies, which is left out, and can change the value by a third or more.", "A separate calculation of its harmonic spectrum, by frozen waves, found no imaginary mode at its own wavevectors."]}, "run_times": {"this_property": ["Drawing of randomly displaced supercells: 2 s on 4 vCPUs (AMD EPYC).", "r²SCAN single point, 98 runs: from 7 s (48 atoms, 5 k-points) to 45 s (60 atoms, 10 k-points) on 16 vCPUs, summing to 24 min.", "r²SCAN single point, 24 runs (36 atoms, 2×2×2 k-mesh): 25 to 42 s each on 4 vCPUs (Intel Xeon), summing to 13 min.", "r²SCAN DFPT permittivity and Born charges with their ground state (12 atoms, 140 k-points, further k-points of its own for the field's response): 76 s on 16 vCPUs (Intel Xeon).", "phono3py and FourPhonon, phonon Boltzmann transport with three-phonon scattering and randomly sampled four-phonon processes, after a fit of force constants to given forces (12 atoms, 735 three-phonon q-points): 6.9 min on 16 vCPUs (AMD EPYC).", "Together these used 9.5 vCPU-hours."]}}